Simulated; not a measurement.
{"formula": "RbTl2I3", "space_group": "I4/mmm", "property": "effective masses", "method": {"name": "r²SCAN+rVV10 without spin–orbit coupling or phonons, as the bare bands' conductivity masses, averaged over each edge's carriers at 300 K", "program": "The DFT code and BoltzTraP2 26.3.1", "known_error": "Without spin–orbit coupling, masses in compounds of Tl, Pb, Bi, Po or At can be far off, and in our tests on two lead chalcogenides were about four times the measured ones or more."}, "notes": ["A carrier's mass is the harmonic mean over directions.", "The distance to the next band is the least at one k-point, among the states within 0.1 eV of the edge.", "Spin–orbit coupling on its heavy atoms can change the masses markedly.", "Coordinates of k are in the reciprocal axes of the conventional cell.", "The remaining notes are on the crystal's structure and ground state.", "Without spin–orbit coupling, the gap in r²SCAN+rVV10 of a halide of Tl or Pb is typically about 10% too narrow.", "With spin–orbit coupling a gap in r²SCAN+rVV10 is usually too narrow, so it needn't be nearer the real one than the gap without."], "values": {"electron_mass_mₑ": 0.42, "electron_masses_by_direction_mₑ": {"in the ab plane": 0.3, "along c": 1.7}, "electron_density_of_states_mass_mₑ": 1.2, "effective_density_of_conduction_states_at_300_K_per_cm3": 3.4e+19, "conduction_bottom_at": "zone-boundary point k = (0.5, 0, 0.5)", "distance_to_the_next_conduction_band_eV": 0.07, "hole_mass_mₑ": 0.62, "hole_masses_by_direction_mₑ": {"in the ab plane": 0.44, "along c": 3.4}, "hole_density_of_states_mass_mₑ": 1.7, "effective_density_of_valence_states_at_300_K_per_cm3": 5.6e+19, "valence_top_at": "near k = (0.46, 0, 0.9)", "distance_to_the_next_valence_band_eV": 0.11}, "structure": {"cell": {"a": 4.996, "c": 21.206}, "sites": [["Rb", "2a", 0, 0, 0], ["Tl", "4e", 0, 0, 0.3331], ["I", "2b", 0, 0, 0.5], ["I", "4e", 0, 0, 0.1702]], "relaxed_in": "r²SCAN+rVV10", "starting_structure": "a calculated one, made by putting other elements into a structure from the Materials Project or the Crystallography Open Database and relaxing it with the learned potential PET-OMat"}, "ground_state": {"method": "r²SCAN+rVV10", "program": "dft", "energy_above_hull_meV_per_atom": 20, "magnetic_order": "none"}, "run_times": {"this_property": ["r²SCAN+rVV10 single point with band energies, 2 runs (6 atoms, 75 k-points): 8 s (bands at 1 k-point) and 10 s (bands at 30 k-points) on 4 vCPUs (Intel Xeon).", "r²SCAN+rVV10 single point with band energies, 5 runs (6 atoms, 75 k-points): from 6 s to 9 s (both of those: bands at 320 k-points) on 16 vCPUs (AMD EPYC), summing to 39 s.", "BoltzTraP2, band interpolation and Boltzmann transport (6 atoms, 4 bands, 573 irreducible k-points): 12 s on 4 vCPUs (Intel Xeon).", "Together these used 12 vCPU-minutes."]}}